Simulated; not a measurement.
{"formula": "CsLaSiS4", "space_group": "P2_1/m", "property": "spin–orbit splittings at the band edges", "method": {"name": "r²SCAN with spin–orbit coupling", "program": "dft", "known_error": "In our tests on 11 semiconductors with no atom heavier than tellurium, r²SCAN's split-off energies were typically 5% under the measured ones (in Carrier and Wei, arXiv:cond-mat/0403409), while its gaps are usually too narrow, and its spin splittings have had only one test against measurement (Sakano et al., arXiv:1205.3005)."}, "notes": ["The bands, and so the gap, were made self-consistent with spin–orbit coupling, with no atom moved.", "The crystal has an inversion, which with time reversal keeps every level twofold, so no band's spins are split.", "Coordinates of k are in the reciprocal axes of the conventional cell.", "The remaining notes are on the crystal's structure and ground state.", "The gap in r²SCAN+rVV10 is typically 20 to 30% too narrow, by our tests."], "structure": {"cell": {"a": 6.483, "b": 6.702, "c": 9.454, "beta": 109.4}, "sites": [["Cs", "2e", 0.2159, 0.25, 0.4323], ["La", "2e", 0.2681, 0.25, 0.9552], ["Si", "2e", 0.6979, 0.25, 0.8219], ["S", "2e", 0.8885, 0.25, 0.0542], ["S", "2e", 0.8917, 0.25, 0.6831], ["S", "4f", 0.4854, -0.0006, 0.7856]], "relaxed_in": "r²SCAN+rVV10", "starting_structure": "a calculated one from the Alexandria database"}, "values": {"r²SCAN_gap_without_the_coupling_eV": 3.21, "r²SCAN_gap_with_the_coupling_eV": 3.21, "valence_top_at": "Γ", "conduction_bottom_at": "near k = (0.4, 0, −0.13)", "valence_spin_splitting_meV": 0, "valence_spin_splitting_coefficient_α_eV_Å": 0, "conduction_spin_splitting_meV": 0, "conduction_spin_splitting_coefficient_α_eV_Å": 0}, "ground_state": {"method": "r²SCAN+rVV10", "program": "dft", "energy_above_hull_meV_per_atom": 0, "magnetic_order": "none"}, "notes_on_the_results": {"notes": ["Without the coupling, neither edge is a threefold level that lies clear of the other bands, so no split-off energy is given."]}, "run_times": {"this_property": ["r²SCAN single point, 2 runs (14 atoms): 6 s (24 k-points) and 15 s (96 k-points) on 4 vCPUs (AMD EPYC).", "r²SCAN single point with band energies, 2 runs (14 atoms, 24 k-points): 8 s (bands at 49 k-points) and 9 s (bands at 85 k-points) on 16 vCPUs (AMD EPYC).", "r²SCAN single point with band energies (14 atoms, 24 k-points, bands at 30 k-points): 13 s on 4 vCPUs (AMD EPYC).", "r²SCAN+SOC single point with band energies (14 atoms, 24 k-points, with a search for the band edges over many further k-points): 17 s on 16 vCPUs (AMD EPYC).", "Together these used 11 vCPU-minutes."]}}